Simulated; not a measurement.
{"formula": "Ca4PdN2", "space_group": "Cmcm", "property": "point defect", "of": {"defect": "N vacancy"}, "method": {"name": "HSE06 supercell at one k-point, with the atoms held where r²SCAN left them after a search in PBEsol, and corrected for its size", "program": "VASP 6.6.1, with our DFT code for the band gap and the permittivities, our DFT code for the step to the valence-band top, and pydefect 0.10.1 for the correction", "known_error": "Seven anion vacancies' levels were 0.5 eV from measured ones on average. Any check of this hybrid's levels against measurement, here or in the notes, used r²SCAN's step from the supercell's highest filled level to the valence-band top. None was repeated with the hybrid's own step, which is used here. That step is calculated in our DFT code, and is taken to be the same in VASP."}, "notes": ["Charges from +3 to −1 were calculated, in a supercell of 70 atoms whose images lie 11.0 Å apart. There, at one mean-value k-point, away from Γ, VASP relaxed ten defect structures with PBEsol, and then, with r²SCAN, the best at each charge that the defect held. A relaxation stops, often at its first step in the second functional, once it is predicted to gain under 4 meV more in the first or 8 meV in the second, and that gain is counted. One that runs out of steps may have up to 50 meV left. The size correction (after Kumagai and Oba) uses a static permittivity of 20 to 34 by axis."], "caution": "Some of these results are doubtful; see the notes after them.", "values": {"host_band_gap_eV": 0.76, "stable_charges": [2, 1, 0], "further_charges_may_be_stable": true, "transition_levels": [{"charges": "+2/+1", "above_valence_band_eV": 0.18, "below_conduction_band_eV": 0.58}, {"charges": "+1/0", "above_valence_band_eV": null, "below_conduction_band_eV": null}]}, "structure": {"cell": {"a": 3.675, "b": 12.082, "c": 12.311}, "sites": [["Ca", "4a", 0, 0, 0], ["Ca", "4c", 0, 0.4398, 0.25], ["Ca", "8f", 0, 0.2617, 0.5999], ["Pd", "4c", 0, 0.1223, 0.25], ["N", "8f", 0, 0.3637, 0.0697]], "relaxed_in": "r²SCAN", "starting_structure": "a calculated one from the Alexandria database"}, "ground_state": {"method": "r²SCAN", "program": "our DFT code", "energy_above_hull_meV_per_atom": 66, "magnetic_order": "none"}, "notes_on_the_results": {"notes": ["VASP then ran HSE06 on three of the defect's structures and on the perfect cell, with the atoms held. Those are the states that were stable in r²SCAN or might become so, and the hybrid hasn't tested any other charge. The valence-band top is the perfect cell's highest level, moved by HSE06's own step from its k-point to the true top, and the gap of 0.8 eV is HSE06's by our DFT code. The step from the perfect cell's highest filled level to the valence-band top is 0.12 eV, by two HSE06 runs in our DFT code on r²SCAN's structures: the perfect supercell at its one k-point, and the crystal's own cell on a k-mesh. Having only one k-point shifts that level, usually downwards through the exact exchange, and counting the step from it cancels that error.", "As the Fermi level rises through the gap, the defect's charge goes from +2 to +1, then 0. (+2/+1) lies 0.18 eV above the valence-band top and 0.58 eV below the conduction-band bottom. (+1/0) isn't settled: at a charge of 0, its electron might trap itself in so polar a crystal, and no distortion that would trap it was calculated. It isn't known whether the defect can turn negative.", "Counting from the valence-band top, the study from r²SCAN's energies, in the same gap, has (+2/+1) at 0.32 eV; (+1/0) not settled.", "At a charge of +1, its 6 nearest Ca (at first 2.40 to 2.61 Å away) move about 0.2 Å outwards. At a charge of +2, with one unpaired electron, its 6 nearest Ca (at first 2.40 to 2.61 Å away) move about 0.25 Å outwards.", "That near the valence-band top, and at so high a charge, (+2/+1) may not lie in the gap at all, given the error of the correction for the cell's size.", "The remaining notes are on the crystal's structure and ground state.", "At its size, the gap in r²SCAN is typically 20 to 40% too narrow, by our tests, and can be under half the real one."]}, "run_times": {"this_property": ["Our DFT code, r²SCAN single point (14 atoms, 40 k-points): 12 s on 4 vCPUs (Intel Xeon).", "Our DFT code, HSE06 single point with band energies (14 atoms, 96 k-points, bands at 3 k-points): 3.8 min on 16 vCPUs (AMD EPYC).", "Our DFT code, HSE06 single point (14 atoms, 96 k-points): 2.5 min on 16 vCPUs (Intel Xeon).", "Our DFT code, r²SCAN single point with band energies (14 atoms, 96 k-points, bands at 4 k-points): 19 s on 4 vCPUs (Intel Xeon).", "Our DFT code, r²SCAN DFPT Γ-point phonons, permittivity and Born charges with their ground state (14 atoms, 80 k-points, 270-point k-mesh for the density and further k-points of its own for the field's response): 3.0 min on 16 vCPUs (Intel Xeon).", "pydefect, finite-size charge corrections, 14 runs: 2 to 4 s each on 4 vCPUs, summing to 32 s.", "Our DFT code, HSE06 single point of the perfect supercell for the step to the valence-band top (70 atoms, 1 k-point): 69 s on 16 vCPUs (Intel Xeon).", "Our DFT code, HSE06 single point with band edges for the step to the valence-band top (14 atoms, 56 k-points): 88 s on 16 vCPUs (Intel Xeon).", "Its runs, timed or not, include those on the perfect crystal, and the semilocal search for the defect's structures."]}}